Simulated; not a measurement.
{"material": "amorphous Al₀.₅Mg₀.₅O₀.₉₁N₀.₂₃ on 4H-SiC", "family": "amorphous insulators on GaN and silicon carbide", "design": {"channel": "4H-SiC", "host": "Al", "guest": "Mg", "share": 0.5, "nitrogen": 0.2}, "what": "one periodic stack of amorphous Al₀.₅Mg₀.₅O₀.₉₁N₀.₂₃ and 4H-SiC(0001), with two interfaces", "formula": "Al29Mg29C120H24N15O62Si120", "method": "Quenched from the melt with the learned potential PET-MAD, and partly relaxed in r²SCAN with the channel's inner planes held. The barriers use this stack's line-up, HSE06 edges for the channel, and dielectric-dependent PBE0 edges for the vibrating glass. The channel is two mirrored halves, whose backs are capped with hydrogen and face each other across a gap.", "check_against_measurements": {"summary": "Barriers for holes were compared with 18 photoemission values from three groups, mostly of simple oxides on GaN. A change of insulator within one group's values was 0.63 eV off, against 1.03 eV for predicting no change, but among the metal oxides alone it was hardly better than predicting no change. Barriers for electrons failed the same check (1.6 eV off, no better than no change), and oxynitrides, the interface's own dipole and the other properties are unchecked.", "properties": {"barrier for holes": {"bar": "missed, with an error in a change of 0.63 eV, where 0.5 was allowed and predicting no change gives 1.03", "least_change_taken_as_resolved": "0.65 eV"}}, "failed": {"barrier for electrons": "an error in a change of 1.63 eV, against a bar of 0.50 and 1.60 for predicting no change"}}, "known_limit": "Against 12 measured cases on GaN and SiC, ten of this method's conduction edges were within about 0.8 eV, as often high as low. MgO's was about 3 eV too low, and that of an oxide of Al and Ti 1.5 eV too high. So a change in the barrier for electrons between insulators was no better than predicting none.", "caveats": ["By our own rule, a cell is partly crystallised if its cations' strongest Bragg peak is over half a perfect crystal's. Glassy ones have 0.15 to 0.4 of it, and some lie between.", "The hybrid's gaps of these glasses can miss those of real films by about 2 eV either way. Silica's is 9.9 eV against a measured 8.9 (Afanas'ev and Stesmans, 2000), and MgO's barriers on GaN are 2.3 eV for holes and 0.1 for electrons, against a measured 1.2 and 2.8 (Supardan and colleagues, 2019)."], "why_null": "On GaN, this method put the conduction edge about 3 eV too low for MgO, and 1.5 eV too high for an oxide of Al and Ti, so it gives no barrier for electrons for insulators like those.", "against_photoemission": "This very pair wasn't compared. In the check's Al₂O₃ on 4H-SiC, the insulator's conduction edge over the channel's valence edge is 0.82 eV below one group's measured value, and the barrier for holes is 0.71 eV above one group's measured value. In the check's Al₂Hf₂O₇ on 4H-SiC, the insulator's conduction edge over the channel's valence edge is 0.24 eV below one group's measured value, and the barrier for holes is 1.01 eV above one group's measured value. Nitrogen moves the valence edge, and this design may miss by another amount.", "quench_ps": 13.8, "partly_crystallised": false, "strongest_bragg_peak_of_the_cations": 0.251, "barriers_ev": {"electrons": null, "holes": 1.466}, "r2scan_gap_at_one_k_point_ev": 1.081, "largest_force_left_ev_angstrom": 0.048, "structure_from_learned_potential": {"lattice_angstrom": [[9.228, 5.328, 0.0], [-9.228, 5.328, 0.0], [0.0, 0.0, 45.157]], "sites_fractional": [["Si", 0.9995, 0.5044, 0.6086], ["Si", 0.1664, 0.8403, 0.6072], ["Si", 0.001, 0.0058, 0.6061], ["Si", 0.1683, 0.3393, 0.607], ["Si", 0.338, 0.6777, 0.6091], ["Si", 0.3333, 0.1724, 0.6064], ["Si", 0.5032, 0.5115, 0.6079], ["Si", 0.6699, 0.8389, 0.6067], ["Si", 0.4982, 0.0045, 0.6079], ["Si", 0.6685, 0.3389, 0.6061], ["Si", 0.8361, 0.6751, 0.6073], ["Si", 0.8327, 0.1697, 0.6061], ["C", 0.1676, 0.6732, 0.594], ["C", 0.3335, 0.005, 0.5936], ["C", 0.1675, 0.172, 0.5931], ["C", 0.3333, 0.5066, 0.5937], ["C", 0.5039, 0.8413, 0.5936], ["C", 0.5002, 0.3389, 0.5934], ["C", 0.6701, 0.6738, 0.5928], ["C", 0.835, 0.0048, 0.5927], ["C", 0.6656, 0.1697, 0.5933], ["C", 0.8339, 0.5065, 0.5932], ["C", 0.0015, 0.8395, 0.593], ["C", 0.0002, 0.3367, 0.5935], ["Si", 0.1668, 0.6677, 0.5519], ["Si", 0.3334, 0.0004, 0.5512], ["Si", 0.1669, 0.1678, 0.5509], ["Si", 0.333, 0.5013, 0.5517], ["Si", 0.5005, 0.8346, 0.5515], ["Si", 0.4999, 0.3345, 0.5514], ["Si", 0.6671, 0.6676, 0.5511], ["Si", 0.8334, 0.0005, 0.5508], ["Si", 0.6662, 0.1667, 0.5511], ["Si", 0.8335, 0.5014, 0.5514], ["Si", 0.0001, 0.8338, 0.551], ["Si", 0.0003, 0.3342, 0.5514], ["C", 0.1667, 0.5, 0.5373], ["C", 0.3333, 0.8333, 0.5373], ["C", 0.1667, 1.0, 0.5373], ["C", 0.3333, 0.3333, 0.5373], ["C", 0.5, 0.6667, 0.5373], ["C", 0.5, 0.1667, 0.5373], ["C", 0.6667, 0.5, 0.5373], ["C", 0.8333, 0.8333, 0.5373], ["C", 0.6667, 1.0, 0.5373], ["C", 0.8333, 0.3333, 0.5373], ["C", 0.0, 0.6667, 0.5373], ["C", 0.0, 0.1667, 0.5373], ["Si", 0.1667, 0.5, 0.4954], ["Si", 0.3333, 0.8333, 0.4954], ["Si", 0.1667, 1.0, 0.4954], ["Si", 0.3333, 0.3333, 0.4954], ["Si", 0.5, 0.6667, 0.4954], ["Si", 0.5, 0.1667, 0.4954], ["Si", 0.6667, 0.5, 0.4954], ["Si", 0.8333, 0.8333, 0.4954], ["Si", 0.6667, 1.0, 0.4954], ["Si", 0.8333, 0.3333, 0.4954], ["Si", 0.0, 0.6667, 0.4954], ["Si", 0.0, 0.1667, 0.4954], ["C", 0.1667, 0.6667, 0.4814], ["C", 0.3333, 0.0, 0.4814], ["C", 0.1667, 0.1667, 0.4814], ["C", 0.3333, 0.5, 0.4814], ["C", 0.5, 0.8333, 0.4814], ["C", 0.5, 0.3333, 0.4814], ["C", 0.6667, 0.6667, 0.4814], ["C", 0.8333, 0.0, 0.4814], ["C", 0.6667, 0.1667, 0.4814], ["C", 0.8333, 0.5, 0.4814], ["C", 0.0, 0.8333, 0.4814], ["C", 0.0, 0.3333, 0.4814], ["Si", 0.1667, 0.6667, 0.4396], ["Si", 0.3333, 0.0, 0.4396], ["Si", 0.1667, 0.1667, 0.4396], ["Si", 0.3333, 0.5, 0.4396], ["Si", 0.5, 0.8333, 0.4396], ["Si", 0.5, 0.3333, 0.4396], ["Si", 0.6667, 0.6667, 0.4396], ["Si", 0.8333, 0.0, 0.4396], ["Si", 0.6667, 0.1667, 0.4396], ["Si", 0.8333, 0.5, 0.4396], ["Si", 0.0, 0.8333, 0.4396], ["Si", 0.0, 0.3333, 0.4396], ["C", 1.0, 0.5, 0.4258], ["C", 0.1667, 0.8333, 0.4258], ["C", 0.0, 0.0, 0.4258], ["C", 0.1667, 0.3333, 0.4258], ["C", 0.3333, 0.6667, 0.4258], ["C", 0.3333, 0.1667, 0.4258], ["C", 0.5, 0.5, 0.4258], ["C", 0.6667, 0.8333, 0.4258], ["C", 0.5, 1.0, 0.4258], ["C", 0.6667, 0.3333, 0.4258], ["C", 0.8333, 0.6667, 0.4258], ["C", 0.8333, 0.1667, 0.4258], ["Si", 1.0, 0.5, 0.3838], ["Si", 0.1667, 0.8333, 0.3838], ["Si", 0.0, 0.0, 0.3838], ["Si", 0.1667, 0.3333, 0.3838], ["Si", 0.3333, 0.6667, 0.3838], ["Si", 0.3333, 0.1667, 0.3838], ["Si", 0.5, 0.5, 0.3838], ["Si", 0.6667, 0.8333, 0.3838], ["Si", 0.5, 1.0, 0.3838], ["Si", 0.6667, 0.3333, 0.3838], ["Si", 0.8333, 0.6667, 0.3838], ["Si", 0.8333, 0.1667, 0.3838], ["C", 0.1667, 0.6667, 0.3699], ["C", 0.3333, 0.0, 0.3699], ["C", 0.1667, 0.1667, 0.3699], ["C", 0.3333, 0.5, 0.3699], ["C", 0.5, 0.8333, 0.3699], ["C", 0.5, 0.3333, 0.3699], ["C", 0.6667, 0.6667, 0.3699], ["C", 0.8333, 0.0, 0.3699], ["C", 0.6667, 0.1667, 0.3699], ["C", 0.8333, 0.5, 0.3699], ["C", 0.0, 0.8333, 0.3699], ["C", 0.0, 0.3333, 0.3699], ["H", 0.1667, 0.6667, 0.3462], ["H", 0.3333, 0.0, 0.3462], ["H", 0.1667, 0.1667, 0.3462], ["H", 0.3333, 0.5, 0.3462], ["H", 0.5, 0.8333, 0.3462], ["H", 0.5, 0.3333, 0.3462], ["H", 0.6667, 0.6667, 0.3462], ["H", 0.8333, 0.0, 0.3462], ["H", 0.6667, 0.1667, 0.3462], ["H", 0.8333, 0.5, 0.3462], ["H", 0.0, 0.8333, 0.3462], ["H", 0.0, 0.3333, 0.3462], ["Si", 0.9983, 0.4954, 0.9987], ["Si", 0.1693, 0.8365, 0.9991], ["Si", 0.9966, 0.9993, 0.001], ["Si", 0.1658, 0.3303, 0.0004], ["Si", 0.3334, 0.6677, 0.0075], ["Si", 0.3276, 0.1672, 0.9991], ["Si", 0.5031, 0.5066, 0.9988], ["Si", 0.6732, 0.8355, 0.9986], ["Si", 0.501, 0.0081, 0.9996], ["Si", 0.667, 0.3317, 0.9992], ["Si", 0.8342, 0.664, 0.9982], ["Si", 0.8279, 0.1634, 0.0012], ["C", 0.1644, 0.6658, 0.0135], ["C", 0.3327, 0.0025, 0.0138], ["C", 0.1643, 0.1661, 0.0148], ["C", 0.3329, 0.4997, 0.014], ["C", 0.5026, 0.8363, 0.012], ["C", 0.4987, 0.3354, 0.012], ["C", 0.6694, 0.6687, 0.0134], ["C", 0.8315, 0.9994, 0.0149], ["C", 0.6657, 0.1679, 0.0153], ["C", 0.8346, 0.4991, 0.0133], ["C", 0.0001, 0.8322, 0.0129], ["C", 0.9994, 0.3317, 0.0133], ["Si", 0.1653, 0.6664, 0.0563], ["Si", 0.3332, 0.0012, 0.0555], ["Si", 0.1661, 0.1662, 0.0561], ["Si", 0.3333, 0.4992, 0.0565], ["Si", 0.5015, 0.8347, 0.0559], ["Si", 0.5001, 0.3337, 0.0548], ["Si", 0.6679, 0.6671, 0.0553], ["Si", 0.833, 0.9996, 0.0561], ["Si", 0.6663, 0.1673, 0.0562], ["Si", 0.8333, 0.4996, 0.0552], ["Si", 0.9999, 0.8331, 0.0552], ["Si", 0.9994, 0.3328, 0.0556], ["C", 0.1667, 0.5, 0.0696], ["C", 0.3333, 0.8333, 0.0696], ["C", 0.1667, 1.0, 0.0696], ["C", 0.3333, 0.3333, 0.0696], ["C", 0.5, 0.6667, 0.0696], ["C", 0.5, 0.1667, 0.0696], ["C", 0.6667, 0.5, 0.0696], ["C", 0.8333, 0.8333, 0.0696], ["C", 0.6667, 1.0, 0.0696], ["C", 0.8333, 0.3333, 0.0696], ["C", 0.0, 0.6667, 0.0696], ["C", 0.0, 0.1667, 0.0696], ["Si", 0.1667, 0.5, 0.1115], ["Si", 0.3333, 0.8333, 0.1115], ["Si", 0.1667, 1.0, 0.1115], ["Si", 0.3333, 0.3333, 0.1115], ["Si", 0.5, 0.6667, 0.1115], ["Si", 0.5, 0.1667, 0.1115], ["Si", 0.6667, 0.5, 0.1115], ["Si", 0.8333, 0.8333, 0.1115], ["Si", 0.6667, 1.0, 0.1115], ["Si", 0.8333, 0.3333, 0.1115], ["Si", 0.0, 0.6667, 0.1115], ["Si", 0.0, 0.1667, 0.1115], ["C", 0.1667, 0.6667, 0.1255], ["C", 0.3333, 0.0, 0.1255], ["C", 0.1667, 0.1667, 0.1255], ["C", 0.3333, 0.5, 0.1255], ["C", 0.5, 0.8333, 0.1255], ["C", 0.5, 0.3333, 0.1255], ["C", 0.6667, 0.6667, 0.1255], ["C", 0.8333, 0.0, 0.1255], ["C", 0.6667, 0.1667, 0.1255], ["C", 0.8333, 0.5, 0.1255], ["C", 0.0, 0.8333, 0.1255], ["C", 0.0, 0.3333, 0.1255], ["Si", 0.1667, 0.6667, 0.1673], ["Si", 0.3333, 0.0, 0.1673], ["Si", 0.1667, 0.1667, 0.1673], ["Si", 0.3333, 0.5, 0.1673], ["Si", 0.5, 0.8333, 0.1673], ["Si", 0.5, 0.3333, 0.1673], ["Si", 0.6667, 0.6667, 0.1673], ["Si", 0.8333, 0.0, 0.1673], ["Si", 0.6667, 0.1667, 0.1673], ["Si", 0.8333, 0.5, 0.1673], ["Si", 0.0, 0.8333, 0.1673], ["Si", 0.0, 0.3333, 0.1673], ["C", 1.0, 0.5, 0.1811], ["C", 0.1667, 0.8333, 0.1811], ["C", 0.0, 0.0, 0.1811], ["C", 0.1667, 0.3333, 0.1811], ["C", 0.3333, 0.6667, 0.1811], ["C", 0.3333, 0.1667, 0.1811], ["C", 0.5, 0.5, 0.1811], ["C", 0.6667, 0.8333, 0.1811], ["C", 0.5, 1.0, 0.1811], ["C", 0.6667, 0.3333, 0.1811], ["C", 0.8333, 0.6667, 0.1811], ["C", 0.8333, 0.1667, 0.1811], ["Si", 1.0, 0.5, 0.223], ["Si", 0.1667, 0.8333, 0.223], ["Si", 0.0, 0.0, 0.223], ["Si", 0.1667, 0.3333, 0.223], ["Si", 0.3333, 0.6667, 0.223], ["Si", 0.3333, 0.1667, 0.223], ["Si", 0.5, 0.5, 0.223], ["Si", 0.6667, 0.8333, 0.223], ["Si", 0.5, 1.0, 0.223], ["Si", 0.6667, 0.3333, 0.223], ["Si", 0.8333, 0.6667, 0.223], ["Si", 0.8333, 0.1667, 0.223], ["C", 0.1667, 0.6667, 0.237], ["C", 0.3333, 0.0, 0.237], ["C", 0.1667, 0.1667, 0.237], ["C", 0.3333, 0.5, 0.237], ["C", 0.5, 0.8333, 0.237], ["C", 0.5, 0.3333, 0.237], ["C", 0.6667, 0.6667, 0.237], ["C", 0.8333, 0.0, 0.237], ["C", 0.6667, 0.1667, 0.237], ["C", 0.8333, 0.5, 0.237], ["C", 0.0, 0.8333, 0.237], ["C", 0.0, 0.3333, 0.237], ["H", 0.1667, 0.6667, 0.2607], ["H", 0.3333, 0.0, 0.2607], ["H", 0.1667, 0.1667, 0.2607], ["H", 0.3333, 0.5, 0.2607], ["H", 0.5, 0.8333, 0.2607], ["H", 0.5, 0.3333, 0.2607], ["H", 0.6667, 0.6667, 0.2607], ["H", 0.8333, 0.0, 0.2607], ["H", 0.6667, 0.1667, 0.2607], ["H", 0.8333, 0.5, 0.2607], ["H", 0.0, 0.8333, 0.2607], ["H", 0.0, 0.3333, 0.2607], ["N", 0.5591, 0.3433, 0.748], ["O", 0.309, 0.2066, 0.8164], ["O", 0.0883, 0.1959, 0.8651], ["O", 0.0926, 0.9167, 0.8603], ["Al", 0.332, 0.6692, 0.8948], ["Al", 0.9686, 0.8357, 0.8301], ["Al", 0.673, 0.1741, 0.9396], ["O", 0.0178, 0.7233, 0.6969], ["Mg", 0.1647, 0.6682, 0.6629], ["Mg", 0.8302, 0.6656, 0.7221], ["Al", 0.4978, 0.9139, 0.7846], ["Mg", 0.3283, 0.1982, 0.7195], ["Al", 0.1486, 0.1805, 0.6695], ["Al", 0.5239, 0.4931, 0.8866], ["Al", 0.8178, 0.0012, 0.6672], ["N", 0.8347, 0.3322, 0.915], ["Mg", 0.9909, 0.0207, 0.7165], ["Mg", 0.9487, 0.2297, 0.7709], ["N", 0.0515, 0.8925, 0.7936], ["Mg", 0.734, 0.0634, 0.7321], ["Al", 0.5242, 0.9609, 0.8948], ["O", 0.8488, 0.6946, 0.6445], ["N", 0.163, 0.5621, 0.7061], ["Al", 0.2308, 0.9567, 0.7741], ["Al", 0.1837, 0.7451, 0.7162], ["Mg", 0.2862, 0.5307, 0.7853], ["Mg", 0.1292, 0.6805, 0.9349], ["O", 0.2726, 0.1336, 0.7608], ["O", 0.8224, 0.8811, 0.8293], ["O", 0.8738, 0.5347, 0.7569], ["Mg", 0.1118, 0.1207, 0.7901], ["Mg", 0.8378, 0.8656, 0.7769], ["O", 0.6798, 0.2976, 0.8595], ["Al", 0.0099, 0.8718, 0.8993], ["O", 0.5926, 0.5766, 0.8509], ["O", 0.6644, 0.9993, 0.6882], ["Mg", 0.6807, 0.6792, 0.9387], ["O", 0.1681, 0.0225, 0.9153], ["O", 0.0298, 0.7153, 0.9011], ["O", 0.4343, 0.5778, 0.9038], ["Mg", 0.57, 0.1285, 0.827], ["Al", 0.4408, 0.2429, 0.7856], ["Mg", 0.3716, 0.6882, 0.8369], ["O", 0.9105, 0.6419, 0.8302], ["Mg", 0.6623, 0.1708, 0.6679], ["Al", 0.3217, 0.0196, 0.6707], ["O", 0.4437, 0.0345, 0.8637], ["Al", 0.8251, 0.2836, 0.8761], ["O", 0.6351, 0.3075, 0.8024], ["O", 0.8088, 0.1495, 0.9653], ["O", 0.4827, 0.1968, 0.6915], ["O", 0.1198, 0.4044, 0.7563], ["N", 1.0, 0.1833, 0.9232], ["Al", 0.1337, 0.1359, 0.9418], ["O", 0.7005, 0.6884, 0.7538], ["N", 0.9935, 0.4998, 0.6455], ["O", 0.3271, 0.171, 0.6438], ["O", 0.167, 0.3295, 0.6446], ["O", 0.4058, 0.5403, 0.7472], ["Mg", 0.0076, 0.6844, 0.7837], ["Mg", 0.5557, 0.7416, 0.7327], ["Al", 0.7232, 0.358, 0.7674], ["N", 0.5144, 0.5261, 0.6448], ["Mg", 0.3376, 0.0113, 0.94], ["O", 0.2711, 0.343, 0.6994], ["O", 0.2978, 0.1553, 0.9631], ["O", 0.6752, 0.3222, 0.9634], ["O", 0.332, 0.8693, 0.6918], ["O", 0.5204, 0.1406, 0.9141], ["O", 0.8241, 0.1568, 0.6431], ["O", 0.1837, 0.5338, 0.9202], ["O", 0.0006, 0.0089, 0.6434], ["O", 0.1633, 0.858, 0.645], ["Al", 0.2377, 0.4587, 0.7251], ["O", 0.51, 0.8088, 0.8722], ["N", 0.1665, 0.0352, 0.691], ["Al", 0.4034, 0.4034, 0.8319], ["O", 0.1791, 0.7978, 0.7531], ["O", 0.8451, 0.8506, 0.689], ["N", 0.2756, 0.4685, 0.8292], ["O", 0.8254, 0.6497, 0.9623], ["N", 0.3507, 0.698, 0.6461], ["Al", 0.5504, 0.5099, 0.7593], ["Mg", 0.7862, 0.4813, 0.9337], ["Mg", 0.3501, 0.5278, 0.6669], ["O", 0.6452, 0.0083, 0.811], ["Mg", 0.702, 0.4747, 0.8339], ["O", 0.5594, 0.908, 0.7497], ["O", 0.9767, 0.1539, 0.6866], ["O", 0.7915, 0.3389, 0.6977], ["Mg", 0.9582, 0.434, 0.7296], ["N", 0.9864, 0.1948, 0.8109], ["Mg", 0.8334, 0.5115, 0.6662], ["Al", 0.8188, 0.0545, 0.8261], ["O", 0.6688, 0.5358, 0.9097], ["O", 0.6957, 0.8473, 0.9625], ["Mg", 0.3282, 0.484, 0.9396], ["Mg", 0.2457, 0.8694, 0.8757], ["Mg", 0.9895, 0.3331, 0.6661], ["O", 0.987, 0.0077, 0.9649], ["Al", 0.0077, 0.3619, 0.9312], ["N", 0.4189, 0.3121, 0.8705], ["Al", 0.822, 0.0108, 0.9394], ["Mg", 0.0182, 0.5934, 0.864], ["Mg", 0.2262, 0.1376, 0.8583], ["O", 0.185, 0.8346, 0.9636], ["O", 0.0077, 0.494, 0.9623], ["O", 0.5084, 0.0308, 0.9644], ["Mg", 0.5076, 0.3515, 0.6604], ["O", 0.3761, 0.7388, 0.7963], ["O", 0.6673, 0.3338, 0.6426], ["O", 0.6748, 0.0207, 0.9191], ["O", 0.9823, 0.3995, 0.856], ["O", 0.4868, 0.0091, 0.6456], ["Al", 0.4844, 0.8424, 0.6722], ["O", 0.6861, 0.8468, 0.6437], ["O", 0.2284, 0.6858, 0.8639], ["Mg", 0.6881, 0.7897, 0.8668], ["O", 0.7951, 0.254, 0.7538], ["N", 0.6769, 0.526, 0.6934], ["O", 0.8005, 0.1057, 0.8644], ["Al", 0.5135, 0.2168, 0.8803], ["O", 0.4992, 0.5329, 0.9634], ["O", 0.1801, 0.329, 0.9642], ["N", 0.9045, 0.0401, 0.7526], ["O", 0.4126, 0.0294, 0.7899], ["O", 0.4982, 0.446, 0.7958], ["O", 0.5232, 0.7059, 0.6907], ["Al", 0.6586, 0.6682, 0.6699], ["Al", 0.0902, 0.3282, 0.8397], ["Al", 0.9382, 0.0925, 0.8875], ["O", 0.347, 0.8377, 0.912], ["Al", 0.6351, 0.3538, 0.71], ["Al", 0.0089, 0.8564, 0.6696], ["N", 0.8493, 0.8946, 0.9014]]}, "structure_after_r2scan": {"lattice_angstrom": [[9.228, 5.328, 0.0], [-9.228, 5.328, 0.0], [0.0, 0.0, 45.157]], "sites_fractional": [["Si", 0.9994, 0.4992, 0.6083], ["Si", 0.1662, 0.8361, 0.6066], ["Si", 0.0004, 0.0014, 0.6058], ["Si", 0.1678, 0.3346, 0.6069], ["Si", 0.3386, 0.6735, 0.6089], ["Si", 0.3326, 0.1686, 0.6063], ["Si", 0.5033, 0.5066, 0.6077], ["Si", 0.6699, 0.8345, 0.6065], ["Si", 0.4971, 0.0008, 0.6077], ["Si", 0.668, 0.3347, 0.6061], ["Si", 0.8359, 0.6704, 0.6069], ["Si", 0.8326, 0.1655, 0.6061], ["C", 0.1679, 0.6695, 0.5939], ["C", 0.3329, 0.0018, 0.5933], ["C", 0.1669, 0.168, 0.5929], ["C", 0.3333, 0.5025, 0.5937], ["C", 0.5041, 0.8382, 0.5936], ["C", 0.4999, 0.3349, 0.5933], ["C", 0.67, 0.6699, 0.5926], ["C", 0.8346, 0.001, 0.5925], ["C", 0.6656, 0.1661, 0.5933], ["C", 0.8337, 0.5024, 0.5931], ["C", 0.0012, 0.8357, 0.5927], ["C", 0.0001, 0.3325, 0.5932], ["Si", 0.1668, 0.6669, 0.5519], ["Si", 0.3334, 0.0, 0.5512], ["Si", 0.1667, 0.1671, 0.551], ["Si", 0.3329, 0.5005, 0.5518], ["Si", 0.5007, 0.8342, 0.5516], ["Si", 0.4998, 0.3337, 0.5514], ["Si", 0.6671, 0.6669, 0.5512], ["Si", 0.8334, 1.0, 0.5509], ["Si", 0.6662, 0.1661, 0.5512], ["Si", 0.8334, 0.5007, 0.5514], ["Si", 1.0, 0.8332, 0.551], ["Si", 0.0003, 0.3334, 0.5514], ["C", 0.1667, 0.5, 0.5373], ["C", 0.3333, 0.8333, 0.5373], ["C", 0.1667, 1.0, 0.5373], ["C", 0.3333, 0.3333, 0.5373], ["C", 0.5, 0.6667, 0.5373], ["C", 0.5, 0.1667, 0.5373], ["C", 0.6667, 0.5, 0.5373], ["C", 0.8333, 0.8333, 0.5373], ["C", 0.6667, 1.0, 0.5373], ["C", 0.8333, 0.3333, 0.5373], ["C", 0.0, 0.6667, 0.5373], ["C", 0.0, 0.1667, 0.5373], ["Si", 0.1667, 0.5, 0.4954], ["Si", 0.3333, 0.8333, 0.4954], ["Si", 0.1667, 1.0, 0.4954], ["Si", 0.3333, 0.3333, 0.4954], ["Si", 0.5, 0.6667, 0.4954], ["Si", 0.5, 0.1667, 0.4954], ["Si", 0.6667, 0.5, 0.4954], ["Si", 0.8333, 0.8333, 0.4954], ["Si", 0.6667, 1.0, 0.4954], ["Si", 0.8333, 0.3333, 0.4954], ["Si", 0.0, 0.6667, 0.4954], ["Si", 0.0, 0.1667, 0.4954], ["C", 0.1667, 0.6667, 0.4814], ["C", 0.3333, 0.0, 0.4814], ["C", 0.1667, 0.1667, 0.4814], ["C", 0.3333, 0.5, 0.4814], ["C", 0.5, 0.8333, 0.4814], ["C", 0.5, 0.3333, 0.4814], ["C", 0.6667, 0.6667, 0.4814], ["C", 0.8333, 0.0, 0.4814], ["C", 0.6667, 0.1667, 0.4814], ["C", 0.8333, 0.5, 0.4814], ["C", 0.0, 0.8333, 0.4814], ["C", 0.0, 0.3333, 0.4814], ["Si", 0.1667, 0.6667, 0.4396], ["Si", 0.3333, 0.0, 0.4396], ["Si", 0.1667, 0.1667, 0.4396], ["Si", 0.3333, 0.5, 0.4396], ["Si", 0.5, 0.8333, 0.4396], ["Si", 0.5, 0.3333, 0.4396], ["Si", 0.6667, 0.6667, 0.4396], ["Si", 0.8333, 0.0, 0.4396], ["Si", 0.6667, 0.1667, 0.4396], ["Si", 0.8333, 0.5, 0.4396], ["Si", 0.0, 0.8333, 0.4396], ["Si", 0.0, 0.3333, 0.4396], ["C", 1.0, 0.5, 0.4258], ["C", 0.1667, 0.8333, 0.4258], ["C", 0.0, 0.0, 0.4258], ["C", 0.1667, 0.3333, 0.4258], ["C", 0.3333, 0.6667, 0.4258], ["C", 0.3333, 0.1667, 0.4258], ["C", 0.5, 0.5, 0.4258], ["C", 0.6667, 0.8333, 0.4258], ["C", 0.5, 1.0, 0.4258], ["C", 0.6667, 0.3333, 0.4258], ["C", 0.8333, 0.6667, 0.4258], ["C", 0.8333, 0.1667, 0.4258], ["Si", 1.0, 0.5, 0.3838], ["Si", 0.1667, 0.8333, 0.3838], ["Si", 0.0, 0.0, 0.3838], ["Si", 0.1667, 0.3333, 0.3838], ["Si", 0.3333, 0.6667, 0.3838], ["Si", 0.3333, 0.1667, 0.3838], ["Si", 0.5, 0.5, 0.3838], ["Si", 0.6667, 0.8333, 0.3838], ["Si", 0.5, 1.0, 0.3838], ["Si", 0.6667, 0.3333, 0.3838], ["Si", 0.8333, 0.6667, 0.3838], ["Si", 0.8333, 0.1667, 0.3838], ["C", 0.1667, 0.6667, 0.3699], ["C", 0.3333, 0.0, 0.3699], ["C", 0.1667, 0.1667, 0.3699], ["C", 0.3333, 0.5, 0.3699], ["C", 0.5, 0.8333, 0.3699], ["C", 0.5, 0.3333, 0.3699], ["C", 0.6667, 0.6667, 0.3699], ["C", 0.8333, 0.0, 0.3699], ["C", 0.6667, 0.1667, 0.3699], ["C", 0.8333, 0.5, 0.3699], ["C", 0.0, 0.8333, 0.3699], ["C", 0.0, 0.3333, 0.3699], ["H", 0.1667, 0.6667, 0.3462], ["H", 0.3333, 0.0, 0.3462], ["H", 0.1667, 0.1667, 0.3462], ["H", 0.3333, 0.5, 0.3462], ["H", 0.5, 0.8333, 0.3462], ["H", 0.5, 0.3333, 0.3462], ["H", 0.6667, 0.6667, 0.3462], ["H", 0.8333, 0.0, 0.3462], ["H", 0.6667, 0.1667, 0.3462], ["H", 0.8333, 0.5, 0.3462], ["H", 0.0, 0.8333, 0.3462], ["H", 0.0, 0.3333, 0.3462], ["Si", 0.9962, 0.4934, 0.9989], ["Si", 0.1696, 0.8328, 0.999], ["Si", 0.9959, 0.9951, 0.001], ["Si", 0.1604, 0.3299, 0.0005], ["Si", 0.3328, 0.6653, 0.0078], ["Si", 0.3257, 0.1645, 0.9983], ["Si", 0.5015, 0.5029, 0.9988], ["Si", 0.6723, 0.8313, 0.9987], ["Si", 0.5015, 0.005, 0.9997], ["Si", 0.6672, 0.3285, 0.9985], ["Si", 0.8331, 0.6604, 0.9982], ["Si", 0.8287, 0.1609, 0.0013], ["C", 0.164, 0.663, 0.0137], ["C", 0.3325, 0.0008, 0.0134], ["C", 0.1632, 0.1651, 0.014], ["C", 0.3315, 0.4969, 0.0141], ["C", 0.5022, 0.8335, 0.0122], ["C", 0.4979, 0.3318, 0.0114], ["C", 0.6681, 0.6652, 0.0135], ["C", 0.8314, 0.9965, 0.0148], ["C", 0.666, 0.1652, 0.0151], ["C", 0.8327, 0.4963, 0.0134], ["C", 0.0002, 0.8293, 0.0129], ["C", 0.9963, 0.3298, 0.0141], ["Si", 0.1652, 0.6658, 0.0563], ["Si", 0.3331, 0.0011, 0.0552], ["Si", 0.1658, 0.166, 0.0556], ["Si", 0.333, 0.4989, 0.0565], ["Si", 0.5013, 0.8341, 0.056], ["Si", 0.5, 0.3329, 0.0545], ["Si", 0.6677, 0.6665, 0.0552], ["Si", 0.833, 0.999, 0.056], ["Si", 0.6665, 0.1671, 0.056], ["Si", 0.8328, 0.4989, 0.0551], ["Si", 1.0, 0.8325, 0.0551], ["Si", 0.9985, 0.3323, 0.0557], ["C", 0.1667, 0.5, 0.0696], ["C", 0.3333, 0.8333, 0.0696], ["C", 0.1667, 1.0, 0.0696], ["C", 0.3333, 0.3333, 0.0696], ["C", 0.5, 0.6667, 0.0696], ["C", 0.5, 0.1667, 0.0696], ["C", 0.6667, 0.5, 0.0696], ["C", 0.8333, 0.8333, 0.0696], ["C", 0.6667, 1.0, 0.0696], ["C", 0.8333, 0.3333, 0.0696], ["C", 0.0, 0.6667, 0.0696], ["C", 0.0, 0.1667, 0.0696], ["Si", 0.1667, 0.5, 0.1115], ["Si", 0.3333, 0.8333, 0.1115], ["Si", 0.1667, 1.0, 0.1115], ["Si", 0.3333, 0.3333, 0.1115], ["Si", 0.5, 0.6667, 0.1115], ["Si", 0.5, 0.1667, 0.1115], ["Si", 0.6667, 0.5, 0.1115], ["Si", 0.8333, 0.8333, 0.1115], ["Si", 0.6667, 1.0, 0.1115], ["Si", 0.8333, 0.3333, 0.1115], ["Si", 0.0, 0.6667, 0.1115], ["Si", 0.0, 0.1667, 0.1115], ["C", 0.1667, 0.6667, 0.1255], ["C", 0.3333, 0.0, 0.1255], ["C", 0.1667, 0.1667, 0.1255], ["C", 0.3333, 0.5, 0.1255], ["C", 0.5, 0.8333, 0.1255], ["C", 0.5, 0.3333, 0.1255], ["C", 0.6667, 0.6667, 0.1255], ["C", 0.8333, 0.0, 0.1255], ["C", 0.6667, 0.1667, 0.1255], ["C", 0.8333, 0.5, 0.1255], ["C", 0.0, 0.8333, 0.1255], ["C", 0.0, 0.3333, 0.1255], ["Si", 0.1667, 0.6667, 0.1673], ["Si", 0.3333, 0.0, 0.1673], ["Si", 0.1667, 0.1667, 0.1673], ["Si", 0.3333, 0.5, 0.1673], ["Si", 0.5, 0.8333, 0.1673], ["Si", 0.5, 0.3333, 0.1673], ["Si", 0.6667, 0.6667, 0.1673], ["Si", 0.8333, 0.0, 0.1673], ["Si", 0.6667, 0.1667, 0.1673], ["Si", 0.8333, 0.5, 0.1673], ["Si", 0.0, 0.8333, 0.1673], ["Si", 0.0, 0.3333, 0.1673], ["C", 1.0, 0.5, 0.1811], ["C", 0.1667, 0.8333, 0.1811], ["C", 0.0, 0.0, 0.1811], ["C", 0.1667, 0.3333, 0.1811], ["C", 0.3333, 0.6667, 0.1811], ["C", 0.3333, 0.1667, 0.1811], ["C", 0.5, 0.5, 0.1811], ["C", 0.6667, 0.8333, 0.1811], ["C", 0.5, 1.0, 0.1811], ["C", 0.6667, 0.3333, 0.1811], ["C", 0.8333, 0.6667, 0.1811], ["C", 0.8333, 0.1667, 0.1811], ["Si", 1.0, 0.5, 0.223], ["Si", 0.1667, 0.8333, 0.223], ["Si", 0.0, 0.0, 0.223], ["Si", 0.1667, 0.3333, 0.223], ["Si", 0.3333, 0.6667, 0.223], ["Si", 0.3333, 0.1667, 0.223], ["Si", 0.5, 0.5, 0.223], ["Si", 0.6667, 0.8333, 0.223], ["Si", 0.5, 1.0, 0.223], ["Si", 0.6667, 0.3333, 0.223], ["Si", 0.8333, 0.6667, 0.223], ["Si", 0.8333, 0.1667, 0.223], ["C", 0.1667, 0.6667, 0.237], ["C", 0.3333, 0.0, 0.237], ["C", 0.1667, 0.1667, 0.237], ["C", 0.3333, 0.5, 0.237], ["C", 0.5, 0.8333, 0.237], ["C", 0.5, 0.3333, 0.237], ["C", 0.6667, 0.6667, 0.237], ["C", 0.8333, 0.0, 0.237], ["C", 0.6667, 0.1667, 0.237], ["C", 0.8333, 0.5, 0.237], ["C", 0.0, 0.8333, 0.237], ["C", 0.0, 0.3333, 0.237], ["H", 0.1667, 0.6667, 0.2607], ["H", 0.3333, 0.0, 0.2607], ["H", 0.1667, 0.1667, 0.2607], ["H", 0.3333, 0.5, 0.2607], ["H", 0.5, 0.8333, 0.2607], ["H", 0.5, 0.3333, 0.2607], ["H", 0.6667, 0.6667, 0.2607], ["H", 0.8333, 0.0, 0.2607], ["H", 0.6667, 0.1667, 0.2607], ["H", 0.8333, 0.5, 0.2607], ["H", 0.0, 0.8333, 0.2607], ["H", 0.0, 0.3333, 0.2607], ["N", 0.5623, 0.3209, 0.7478], ["O", 0.3109, 0.1794, 0.8162], ["O", 0.0894, 0.1646, 0.864], ["O", 0.0947, 0.8876, 0.8603], ["Al", 0.3329, 0.6474, 0.8953], ["Al", 0.9698, 0.8088, 0.83], ["Al", 0.6786, 0.1661, 0.9394], ["O", 0.0191, 0.7091, 0.696], ["Mg", 0.1649, 0.6605, 0.662], ["Mg", 0.8301, 0.6601, 0.72], ["Al", 0.4956, 0.8855, 0.7847], ["Mg", 0.3288, 0.1781, 0.7193], ["Al", 0.153, 0.1715, 0.6689], ["Al", 0.5258, 0.4696, 0.8864], ["Al", 0.8203, 0.9938, 0.6664], ["N", 0.8435, 0.317, 0.9154], ["Mg", 0.9931, 0.0084, 0.7156], ["Mg", 0.9473, 0.1997, 0.7697], ["N", 0.0529, 0.8678, 0.7935], ["Mg", 0.7265, 0.0349, 0.732], ["Al", 0.5277, 0.9397, 0.8954], ["O", 0.8499, 0.6865, 0.644], ["N", 0.1644, 0.5432, 0.7054], ["Al", 0.2312, 0.9318, 0.774], ["Al", 0.1832, 0.7251, 0.7157], ["Mg", 0.2832, 0.5028, 0.7849], ["Mg", 0.1351, 0.6672, 0.9358], ["O", 0.2751, 0.1094, 0.7607], ["O", 0.8245, 0.8555, 0.8292], ["O", 0.8763, 0.5057, 0.7583], ["Mg", 0.118, 0.0973, 0.7917], ["Mg", 0.8401, 0.8418, 0.7771], ["O", 0.6856, 0.274, 0.8595], ["Al", 0.0074, 0.8421, 0.8986], ["O", 0.596, 0.5543, 0.8509], ["O", 0.6633, 0.9878, 0.6874], ["Mg", 0.6792, 0.6639, 0.9388], ["O", 0.1682, 0.9923, 0.9147], ["O", 0.0222, 0.684, 0.9022], ["O", 0.4269, 0.5467, 0.9026], ["Mg", 0.5726, 0.1017, 0.827], ["Al", 0.4433, 0.2167, 0.7854], ["Mg", 0.371, 0.6572, 0.8372], ["O", 0.9129, 0.6161, 0.8306], ["Mg", 0.6618, 0.1617, 0.6674], ["Al", 0.3239, 0.0087, 0.67], ["O", 0.4483, 0.0118, 0.864], ["Al", 0.8305, 0.2607, 0.8768], ["O", 0.635, 0.2779, 0.8021], ["O", 0.8178, 0.1468, 0.9651], ["O", 0.4847, 0.1846, 0.6908], ["O", 0.1185, 0.3777, 0.7553], ["N", 0.006, 0.1632, 0.9223], ["Al", 0.127, 0.0999, 0.9395], ["O", 0.7008, 0.6641, 0.754], ["N", 0.9944, 0.4911, 0.6451], ["O", 0.3244, 0.1656, 0.6437], ["O", 0.1667, 0.3218, 0.6444], ["O", 0.4059, 0.5144, 0.7473], ["Mg", 0.0092, 0.6587, 0.7836], ["Mg", 0.5552, 0.7156, 0.7332], ["Al", 0.7245, 0.3308, 0.7673], ["N", 0.5154, 0.519, 0.6446], ["Mg", 0.3429, 0.9987, 0.9399], ["O", 0.2738, 0.3262, 0.6985], ["O", 0.2933, 0.1498, 0.9619], ["O", 0.6793, 0.3159, 0.9629], ["O", 0.3304, 0.855, 0.6914], ["O", 0.5235, 0.1246, 0.9142], ["O", 0.8244, 0.1498, 0.643], ["O", 0.1866, 0.52, 0.921], ["O", 0.999, 0.0013, 0.643], ["O", 0.1638, 0.8504, 0.6443], ["Al", 0.239, 0.4385, 0.7245], ["O", 0.5121, 0.786, 0.8735], ["N", 0.1667, 0.0216, 0.6901], ["Al", 0.4038, 0.3762, 0.8316], ["O", 0.1782, 0.7743, 0.7526], ["O", 0.8454, 0.8366, 0.6884], ["N", 0.2747, 0.4391, 0.8285], ["O", 0.8253, 0.6436, 0.9625], ["N", 0.3528, 0.6915, 0.6459], ["Al", 0.5521, 0.4853, 0.7596], ["Mg", 0.8024, 0.4765, 0.9335], ["Mg", 0.3489, 0.5188, 0.6664], ["O", 0.6447, 0.9788, 0.8109], ["Mg", 0.7036, 0.4493, 0.8336], ["O", 0.553, 0.8794, 0.7494], ["O", 0.9785, 0.1435, 0.6863], ["O", 0.7943, 0.3288, 0.697], ["Mg", 0.9585, 0.4113, 0.7298], ["N", 0.9858, 0.1677, 0.8102], ["Mg", 0.8344, 0.5019, 0.6659], ["Al", 0.819, 0.0277, 0.826], ["O", 0.6679, 0.5161, 0.9106], ["O", 0.6951, 0.8384, 0.9625], ["Mg", 0.3241, 0.4595, 0.9389], ["Mg", 0.251, 0.8471, 0.8755], ["Mg", 0.9909, 0.3259, 0.6667], ["O", 0.9841, 0.9935, 0.9648], ["Al", 0.0144, 0.3423, 0.9339], ["N", 0.4243, 0.289, 0.8695], ["Al", 0.8249, 0.0002, 0.9402], ["Mg", 0.0189, 0.5653, 0.8651], ["Mg", 0.2314, 0.1112, 0.858], ["O", 0.1886, 0.827, 0.9636], ["O", 0.0038, 0.4916, 0.9626], ["O", 0.5129, 0.0245, 0.9644], ["Mg", 0.5071, 0.3451, 0.6613], ["O", 0.3737, 0.7108, 0.7967], ["O", 0.6663, 0.3272, 0.6425], ["O", 0.6792, 0.0075, 0.9194], ["O", 0.9862, 0.3735, 0.8561], ["O", 0.4826, 0.0044, 0.6451], ["Al", 0.4839, 0.8298, 0.6731], ["O", 0.6882, 0.8393, 0.6434], ["O", 0.2302, 0.662, 0.8642], ["Mg", 0.69, 0.7652, 0.8667], ["O", 0.7937, 0.2266, 0.7526], ["N", 0.6754, 0.5128, 0.6929], ["O", 0.8037, 0.0823, 0.8643], ["Al", 0.5194, 0.1961, 0.8799], ["O", 0.4946, 0.5254, 0.9634], ["O", 0.1596, 0.3379, 0.9644], ["N", 0.8944, 0.0084, 0.7513], ["O", 0.4123, 0.002, 0.7897], ["O", 0.5008, 0.419, 0.7961], ["O", 0.5242, 0.6944, 0.6908], ["Al", 0.6596, 0.659, 0.6696], ["Al", 0.0905, 0.3, 0.8393], ["Al", 0.9402, 0.0671, 0.887], ["O", 0.3494, 0.8182, 0.9125], ["Al", 0.6379, 0.3416, 0.7098], ["Al", 0.0109, 0.846, 0.669], ["N", 0.8515, 0.8715, 0.9007]]}, "definitions": "The barrier for holes is the channel's valence edge less the insulator's, and that for electrons is the insulator's conduction edge less the channel's. By our own rule, the glass's valence edge passes over one filled level for every 20 anions, which in oxides usually puts it 0.2 to 0.7 eV under the highest, and with nitrogen can put it further. Its conduction edge passes over up to as many empty levels that are spread over fewer than ten atoms.", "run_times": ["r²SCAN and HSE06 on the channel's crystal (8 atoms): 8 s on 16 vCPUs (Intel Xeon).", "melt, quench and vibrations of the glass with PET-MAD, 6 runs (128 atoms): 2,380 to 2,779 s each on 4 vCPUs (AMD EPYC).", "r²SCAN relaxation of the glass in the DFT code, 6 runs (128 atoms): 133 to 356 s each on 16 vCPUs (AMD EPYC).", "levels of the glass in the DFT code, once with HSE06 and twice with dielectric-dependent PBE0, 6 runs (128 atoms): 205 to 365 s each on 16 vCPUs (AMD EPYC, Intel Xeon).", "melt and quench of the insulator on the channel with PET-MAD, 10 runs (303 atoms): 618 to 1,662 s each on 16 vCPUs (AMD EPYC, Intel Xeon).", "r²SCAN relaxation of the stack in the DFT code, 10 runs (399 atoms): 177 to 611 s each on 16 vCPUs (Intel Xeon)."]}